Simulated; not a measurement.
{"material": "Mg2Ir5BeB2", "space_group": "P4/mbm (127)", "method": "Plane-wave PAW DFT in our DFT code, on a perfect, fully ordered crystal, which may really be disordered, or stable only at another pressure or temperature. The main method, r²SCAN, relaxed it at 0 K within its space group, and searched its primitive cell for a lower electronic or magnetic state. Its Fermi surface is in r²SCAN, PBEsol, LAK (the meta-GGA of Lebeda, Aschebrock and Kümmel), HSE06 and r²SCAN with spin–orbit coupling, all from that structure and any moments, with no further search. Spin–orbit coupling is left out unless it's named. The interpolated bands were cut into sheets at a row of energies, for a thermal mean at 295 K, and Chambers's formula was summed over the electrons' semiclassical orbits on them, without magnetic breakdown. Except in any section on phonons, the scattering isn't calculated. Every state is assumed to have either the same mean free path λ or the same relaxation time, whose size then cancels from the weak-field Hall coefficient. In r²SCAN, PBEsol, LAK, HSE06 and r²SCAN with spin–orbit coupling the sheets are the program's coarser ones, since the run with the usual ones failed. The Hall tensors for assumed scattering in r²SCAN, PBEsol, LAK, HSE06 and r²SCAN with spin–orbit coupling, at 295 K, and any bands' parts of them, come instead from further runs, in which our own code summed the weak-field limit of Chambers's formula over the sheets' triangles, with no orbits. Those sheets were cut at the usual accuracy, though in PBEsol and LAK without the program's optional refinement.", "definitions": "The Hall tensor R is that of E = (R B) × J, and is negative for electrons. Its mean is a third of its trace. The Hall density is 1/|eR|, from that mean, and counts the carriers only for a single round pocket. ρλ is the resistivity times an equal path, and its mean is that of the mean conductivity. The Hall mobility is the size of the mean R over the mean resistivity, so in an anisotropic metal it mixes directions. It's left out where the anisotropy is extreme, or puts it above the mobility for every choice of axes. The ballistic conductance is per area of the named plane. x lies along a, y in the plane of a and b, and z at right angles to both.", "tests": "Our tests, as shares of a Hall tensor's largest component (or of 0.5e-10 m³/C, if that is more), for assumed scattering: in the main method, finer meshes and sheets moved about 4,000 metals' tensors at 0 K by a median 0.3%, about one in 100 by over 10%, and the worst by 56%. Our own sum over the triangles stands in for the orbits where the usual sheets failed, where ρλ differs over tenfold between directions, or where the tensors at 0 and 295 K lie very far apart. In PBEsol, VASP with BoltzTraP2 repeated 131 cells of up to 8 atoms within a median 2.5% for equal paths and 5% for equal times, though a tenth were over about 20% off, and the worst 73%. The finer settings moved the mean transverse magnetoresistance at 100 T nm by a median 0.3% of itself and up to 20%, where it's over 0.001%. HSE06's k-mesh is twice as coarse as the others', and neither it nor the phonons' meshes were tested.", "lab_check": "Our Hall coefficients missed their lab check, which was fixed beforehand for equal paths. In 15 nonmagnetic compounds at room temperature, two of them silicides and none an aluminide, the main method's differed from the measured ones by a median 59%, with one sign wrong, and 5 of 14 elements' signs were wrong too. For equal times the compounds' differed by 57%, with no sign wrong. With the phonons' own scattering they differed by 39%, with no sign wrong, in the 14 that gave a value. Most of the measurements are of films or were read off figures, and three doubtful ones were left out. Other studies of three of our worst misses, which we looked for only afterwards, differ from those used by up to tenfold and lie nearer to ours, so these figures may overstate our errors up to twofold.", "series": ["Crystals in P4/mbm with 4 B, 2+8 Ir, 4 Mg and 2 X in the primitive cell: Hall coefficients"], "doubts": ["Some of these results are doubtful; see the notes after them."], "with_the_phonons'_scattering": "Its phonons weren't calculated, so its stability is unchecked too.", "Hall_coefficient_at_295_K_for_assumed_scattering_1e-10_m3_C": {"r²SCAN": {"equal_mean_free_paths": {"field along a": 2.65, "field along c": 1.36, "mean": 2.22}, "equal_relaxation_times": {"field along a": 0.979, "field along c": 1.61, "mean": 1.19}}, "PBEsol": {"equal_mean_free_paths": {"field along a": 2.15, "field along c": 3.59, "mean": 2.63}, "equal_relaxation_times": {"field along a": 1.35, "field along c": 4.22, "mean": 2.31}}, "LAK": {"equal_mean_free_paths": {"field along a": 2.79, "field along c": -0.294, "mean": 1.76}, "equal_relaxation_times": {"field along a": 1.07, "field along c": 0.07, "mean": 0.734}}, "HSE06": {"equal_mean_free_paths": {"field along a": 2.51, "field along c": -0.417, "mean": 1.54}, "equal_relaxation_times": {"field along a": 1.14, "field along c": 1.05, "mean": 1.11}}, "r²SCAN with spin–orbit coupling": {"equal_mean_free_paths": {"field along a": 2.58, "field along c": 2.85, "mean": 2.67}, "equal_relaxation_times": {"field along a": 0.676, "field along c": 7.09, "mean": 2.81}}}, "its_mean_for_equal_paths": {"sign": "All 5 methods with a value have it positive, though they share that assumption.", "range_across_methods_1e-10_m3_C": 1.13, "as_percent_of_their_mean_size": 52.0}, "from_that_mean": {"r²SCAN": {"sign": "as of holes", "Hall_density_1e22_per_cm3": 2.81, "Hall_density_per_atom": 0.344, "Hall_mobility_for_each_nm_of_path_cm2_V_s": 1.81}, "PBEsol": {"sign": "as of holes", "Hall_density_1e22_per_cm3": 2.37, "Hall_density_per_atom": 0.29, "Hall_mobility_for_each_nm_of_path_cm2_V_s": 2.23}, "LAK": {"sign": "as of holes", "Hall_density_1e22_per_cm3": 3.54, "Hall_density_per_atom": 0.432, "Hall_mobility_for_each_nm_of_path_cm2_V_s": 1.45}, "HSE06": {"sign": "as of holes", "Hall_density_1e22_per_cm3": 4.06, "Hall_density_per_atom": 0.496, "Hall_mobility_for_each_nm_of_path_cm2_V_s": 1.2}, "r²SCAN with spin–orbit coupling": {"sign": "as of holes", "Hall_density_1e22_per_cm3": 2.34, "Hall_density_per_atom": 0.285, "Hall_mobility_for_each_nm_of_path_cm2_V_s": 1.91}}, "by_band_in_r²SCAN_for_equal_paths": {"about": "The bands near the Fermi level, upwards in energy, but for those with next to no part. Two that a screw axis sticks together on a face of the zone count as one.", "bands": [{"percent_of_the_conductivity": 0.6, "part_of_the_mean_Hall_coefficient_1e-10_m3_C": 0.334}, {"percent_of_the_conductivity": 15.0, "part_of_the_mean_Hall_coefficient_1e-10_m3_C": 1.08}, {"percent_of_the_conductivity": 19.5, "part_of_the_mean_Hall_coefficient_1e-10_m3_C": 0.314}, {"percent_of_the_conductivity": 15.9, "part_of_the_mean_Hall_coefficient_1e-10_m3_C": 0.448}, {"percent_of_the_conductivity": 27.6, "part_of_the_mean_Hall_coefficient_1e-10_m3_C": -0.418}, {"percent_of_the_conductivity": 21.5, "part_of_the_mean_Hall_coefficient_1e-10_m3_C": 0.46}]}, "magnetoresistance": {"about": "The rise of the resistivity in a field, in % and to no finer than 0.001, for equal paths. It depends only on the field times the path. A mean is over fields and currents along x, y and z. These values have no lab check.", "transverse_mean": {"r²SCAN": {"100 T nm": 5.6, "1000 T nm": 120.0}, "PBEsol": {"100 T nm": 5.2, "1000 T nm": 100.0}, "LAK": {"100 T nm": 5.6, "1000 T nm": 120.0}, "HSE06": {"100 T nm": 5.3, "1000 T nm": 120.0}, "r²SCAN with spin–orbit coupling": {"100 T nm": 5.2, "1000 T nm": 140.0}}, "longitudinal_mean": {"r²SCAN": {"100 T nm": 4.7, "1000 T nm": 72.0}, "PBEsol": {"100 T nm": 4.3, "1000 T nm": 60.0}, "LAK": {"100 T nm": 4.7, "1000 T nm": 74.0}, "HSE06": {"100 T nm": 4.2, "1000 T nm": 73.0}, "r²SCAN with spin–orbit coupling": {"100 T nm": 3.2, "1000 T nm": 55.0}}, "in_r²SCAN_at_100_T_nm": {"field along x": {"current along x": 6.9, "current along y": 11.0, "current along z": 1.4}, "field along y": {"current along x": 11.0, "current along y": 6.9, "current along z": 1.4}, "field along z": {"current along x": 4.7, "current along y": 4.7, "current along z": 0.28}}}, "Fermi_surface": {"r²SCAN": {"rho_lambda_1e-16_ohm_m2": {"along a": 21.1, "along c": 6.66, "mean": 12.2}, "mean_speed_1e5_m_s": 6.99, "ballistic_conductance_1e15_S_m2": {"(001)": 0.885, "(100)": 0.412, "(110)": 0.39, "(101)": 0.856, "(111)": 0.831}}, "PBEsol": {"rho_lambda_1e-16_ohm_m2": {"along a": 21.1, "along c": 6.27, "mean": 11.8}, "mean_speed_1e5_m_s": 6.28, "ballistic_conductance_1e15_S_m2": {"(001)": 0.939, "(100)": 0.42, "(110)": 0.399, "(101)": 0.904, "(111)": 0.876}}, "LAK": {"rho_lambda_1e-16_ohm_m2": {"along a": 20.4, "along c": 6.7, "mean": 12.1}, "mean_speed_1e5_m_s": 7.0, "ballistic_conductance_1e15_S_m2": {"(001)": 0.879, "(100)": 0.42, "(110)": 0.395, "(101)": 0.854, "(111)": 0.83}}, "HSE06": {"rho_lambda_1e-16_ohm_m2": {"along a": 22.0, "along c": 6.94, "mean": 12.8}, "mean_speed_1e5_m_s": 8.41, "ballistic_conductance_1e15_S_m2": {"(001)": 0.847, "(100)": 0.391, "(110)": 0.375, "(101)": 0.822, "(111)": 0.799}}, "r²SCAN with spin–orbit coupling": {"rho_lambda_1e-16_ohm_m2": {"along a": 29.3, "along c": 6.82, "mean": 14.0}, "mean_speed_1e5_m_s": 5.65, "ballistic_conductance_1e15_S_m2": {"(001)": 0.855, "(100)": 0.335, "(110)": 0.319, "(101)": 0.818, "(111)": 0.787}}}, "at_0_K": {"Hall_coefficient_1e-10_m3_C": {"r²SCAN": {"equal_mean_free_paths": {"field along a": 3.17, "field along c": 2.07, "mean": 2.8}, "equal_relaxation_times": {"field along a": 0.666, "field along c": 1.3, "mean": 0.878}}}, "largest_change_of_a_component_with_finer_meshes_and_sheets_in_r²SCAN": {"equal_mean_free_paths": {"1e-10_m3_C": 0.057, "percent_of_the_largest_component": 1.8}, "equal_relaxation_times": {"1e-10_m3_C": 0.087, "percent_of_the_largest_component": 6.7}}}, "copper_calculated_likewise": {"Hall_coefficient_at_295_K_1e-10_m3_C": {"with_the_phonons'_scattering": {"r²SCAN": -0.399, "PBEsol": -0.389, "RPBE": -0.477}, "equal_mean_free_paths": {"r²SCAN": -0.357, "PBEsol": -0.358, "LAK": -0.35, "HSE06": -0.375}, "equal_relaxation_times": {"r²SCAN": -0.452, "PBEsol": -0.453, "LAK": -0.444, "HSE06": -0.472}}, "transverse_magnetoresistance_at_100_T_nm_percent": {"r²SCAN": 0.027, "PBEsol": 0.027, "LAK": 0.027, "HSE06": 0.028}}, "structure_in_r²SCAN": {"conventional_cell": {"lengths_A": [9.208, 9.208, 2.8801], "angles_deg": [90.0, 90.0, 90.0]}, "primitive_vectors_A": [[9.208, 0.0, 0.0], [0.0, 9.208, 0.0], [0.0, 0.0, 2.8801]], "fractional_sites": [["Mg", 0.1758, 0.6758, 0.0], ["Mg", 0.8242, 0.3242, 0.0], ["Mg", 0.3242, 0.1758, 0.0], ["Mg", 0.6758, 0.8242, 0.0], ["Ir", 0.0, 0.5, 0.5], ["Ir", 0.5, 0.0, 0.5], ["Ir", 0.0698, 0.2065, 0.5], ["Ir", 0.9302, 0.7935, 0.5], ["Ir", 0.7935, 0.0698, 0.5], ["Ir", 0.2065, 0.9302, 0.5], ["Ir", 0.4302, 0.7065, 0.5], ["Ir", 0.5698, 0.2935, 0.5], ["Ir", 0.7065, 0.5698, 0.5], ["Ir", 0.2935, 0.4302, 0.5], ["Be", 0.0, 0.0, 0.0], ["Be", 0.5, 0.5, 0.0], ["B", 0.37, 0.87, 0.0], ["B", 0.63, 0.13, 0.0], ["B", 0.13, 0.37, 0.0], ["B", 0.87, 0.63, 0.0]]}, "notes_on_the_results": {"doubts": ["In HSE06 the program warned of a possible lower state, with a gap or unpaired spins, though true metals can get that warning too. None was searched for.", "At 0 K, finer settings move r²SCAN's Hall tensor for equal times by over 5% of its largest component.", "In r²SCAN its ρλ differs 3.2-fold between directions, so a polycrystal's Hall coefficient can lie far from this mean."]}, "run_times": ["r²SCAN relaxation of the crystal, with a search for lower electronic states, in our DFT code (20 atoms): 513 s on 32 vCPUs (Intel Xeon).", "r²SCAN Fermi sheets at 295 K, with their orbits in a magnetic field, in our DFT code, in which at least one calculation stopped for want of memory: 248 s on 16 vCPUs (Intel Xeon).", "r²SCAN Fermi sheets at 295 K, with their orbits in a magnetic field, in our DFT code (20 atoms): 370 s on 16 vCPUs (AMD EPYC 9755).", "r²SCAN Fermi sheets at 0 K, with their orbits in a magnetic field, in our DFT code, 2 runs (20 atoms): 94 to 747 s each on 16 vCPUs (Intel Xeon).", "PBEsol Fermi sheets at 295 K, with their orbits in a magnetic field, in our DFT code, in which at least one calculation stopped for want of memory: 149 s on 16 vCPUs (AMD EPYC 9755).", "PBEsol Fermi sheets at 295 K, with their orbits in a magnetic field, in our DFT code (20 atoms): 161 s on 16 vCPUs (Intel Xeon).", "LAK Fermi sheets at 295 K, with their orbits in a magnetic field, in our DFT code, in which at least one calculation stopped for want of memory: 123 s on 16 vCPUs (Intel Xeon).", "LAK Fermi sheets at 295 K, with their orbits in a magnetic field, in our DFT code (20 atoms): 123 s on 16 vCPUs (AMD EPYC).", "HSE06 Fermi sheets at 295 K, with their orbits in a magnetic field, in our DFT code, in which at least one calculation stopped for want of memory: 161 s on 16 vCPUs (AMD EPYC).", "HSE06 Fermi sheets at 295 K, with their orbits in a magnetic field, in our DFT code (20 atoms): 157 s on 16 vCPUs (AMD EPYC 9755).", "r²SCAN with spin–orbit coupling Fermi sheets at 295 K, with their orbits in a magnetic field, in our DFT code, in which at least one calculation stopped for want of memory: 724 s on 16 vCPUs (AMD EPYC 9755).", "r²SCAN with spin–orbit coupling Fermi sheets at 295 K, with their orbits in a magnetic field, in our DFT code (20 atoms): 231 s on 16 vCPUs (AMD EPYC 9755).", "r²SCAN Fermi sheets at 295 K, for the sum over their triangles, in our DFT code, in which at least one calculation stopped for want of memory: 278 s on 16 vCPUs (Intel Xeon).", "r²SCAN Fermi sheets at 295 K, for the sum over their triangles, in our DFT code (20 atoms): 670 s on 32 vCPUs (AMD EPYC).", "PBEsol Fermi sheets at 295 K, for the sum over their triangles, in our DFT code (20 atoms): 101 s on 16 vCPUs (AMD EPYC).", "LAK Fermi sheets at 295 K, for the sum over their triangles, in our DFT code, in which at least one calculation stopped for want of memory: 183 s on 16 vCPUs (AMD EPYC).", "LAK Fermi sheets at 295 K, for the sum over their triangles, in our DFT code (20 atoms): 116 s on 32 vCPUs (AMD EPYC).", "HSE06 Fermi sheets at 295 K, for the sum over their triangles, in our DFT code, 2 runs (20 atoms): 324 to 1,319 s each on 16 vCPUs (AMD EPYC, Intel Xeon).", "r²SCAN with spin–orbit coupling Fermi sheets at 295 K, for the sum over their triangles, in our DFT code, in which at least one calculation stopped for want of memory, 2 runs: 171 to 237 s each on 16 vCPUs (AMD EPYC, Intel Xeon).", "r²SCAN with spin–orbit coupling Fermi sheets at 295 K, for the sum over their triangles, in our DFT code, 2 runs (20 atoms): 200 to 1,630 s each on 32 vCPUs (Intel Xeon)."]}